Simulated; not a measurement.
{"formula": "Na2Cu2PuTe4", "space_group": "C2/m", "property": "electric field gradients and quadrupole couplings", "method": {"name": "r²SCAN+rVV10", "program": "dft", "known_error": "In our tests on 74 crystals, none a known magnet or with a U, 83 quadrupole couplings lay typically 10% from the measured ones, but small ones can be far off, and in four salts with nearly degenerate d orbitals Fe's Mössbauer splittings were mostly 1.6 to 3 times too large."}, "notes": ["The gradients are for atoms at rest. Vzz is the tensor's principal value of largest size. A coupling is the size of eQVzz/h, for the isotope's tabulated quadrupole moment Q (Stone, IAEA, INDC(NDS)-0833, 2021). A site's number counts its element's sites in the structure's order.", "Spin–orbit coupling is left out, which can move the gradients at and beside Pu and Te. In our tests it moved some heavy elements' by next to nothing, and Bi's in Bi₂Se₃ by over half.", "The gradients are those of the magnetic state, whose order, uneven filling of the orbitals or slight distortion can give a site a gradient or an asymmetry that the structure's symmetry forbids. Where it makes a site's atoms differ, the largest is given. An NQR line leaves out the hyperfine field of that order, which would split it.", "The remaining notes are on the crystal's structure and ground state.", "A partly filled 5f shell has several states in r²SCAN, and a calculation can end in one that is up to 0.1 eV per atom above the lowest, with another gap and another ranking of the magnetic orders. In our tests, r²SCAN's volumes for metals with moments on plutonium ran from 6% too small to 10% too large.", "The ground state's moments on plutonium are the spins alone, without the orbital moments that spin–orbit coupling brings. The real moments on plutonium, and their order, may be quite different, and in many such metals they vanish.", "DFT can miss strong correlation in the 5f bands of plutonium, so the real states at the Fermi level may be quite different.", "r²SCAN+rVV10 can give a metal moments that are too large, or that the real one lacks, and can choose the wrong order."], "caution": "Some of these results are doubtful; see the notes after them.", "values": {"sites": {"Na": {"Vzz_1e21_V_per_m2": 0.3, "asymmetry": 0.71, "isotope": "23Na", "quadrupole_coupling_size_MHz": 0.747, "highest_NQR_line_MHz": 0.404}, "Cu": {"Vzz_1e21_V_per_m2": -0.97, "asymmetry": 0.93, "Vzz_axis": "towards a neighbouring Te", "isotope": "63Cu", "quadrupole_coupling_size_MHz": 5.17, "highest_NQR_line_MHz": 2.93}, "Pu": {"Vzz_1e21_V_per_m2": null}, "Te1": {"Vzz_1e21_V_per_m2": -20.9, "asymmetry": 0.28}, "Te2": {"Vzz_1e21_V_per_m2": 14.1, "asymmetry": 0.01}}}, "structure": {"cell": {"a": 15.51, "b": 4.183, "c": 8.055, "beta": 112.73}, "sites": [["Na", "4i", 0.1278, 0, 0.5555], ["Cu", "4i", 0.307, 0, -0.0026], ["Pu", "2a", 0, 0, 0], ["Te", "4i", 0.2137, 0, 0.2132], ["Te", "4i", 0.4792, 0, 0.2551]], "relaxed_in": "r²SCAN+rVV10", "starting_structure": "a calculated one from the Alexandria database"}, "ground_state": {"method": "r²SCAN+rVV10", "program": "dft", "energy_above_hull_meV_per_atom": 17, "magnetic_order": "antiferromagnetic"}, "notes_on_the_results": {"notes": ["In 10²¹ V/m², Vzz comes out as +7.39 (asymmetry 0.84) at Pu. That isn't given as a value, since the f shell may be partly filled, and this calculation can't be relied on for which of its orbitals are filled.", "At Cu, a coarser mesh of k-points changes the gradient by 13%.", "By Löwdin's projections, Cu's d orbitals hold 9.79 electrons, and dxy + dx²−y² − (dxz + dyz)/2 − dz² is −0.04, with z along the axis of Vzz. These counts move charge from anions to cations, so they compare only between sites with like neighbours, and to about 0.03 electron. A positive imbalance makes Vzz more positive, but uneven p orbitals, which aren't counted, often outweigh it.", "At Na, Te1 and Te2, a coarser mesh of k-points may change the gradient by up to a quarter, or by 0.04 × 10²¹ V/m² where it is small.", "Where the asymmetry is near 1, Vzz's sign and axis say little."]}, "run_times": {"this_property": ["r²SCAN+rVV10 single point with electric field gradients, 2 runs (18 atoms, spin-polarised): 3.7 min (225 k-points) and 9.4 min (432 k-points) on 16 vCPUs (Intel Xeon).", "r²SCAN+rVV10 single point (18 atoms, 225 k-points, spin-polarised): 7.1 min on 16 vCPUs (Intel Xeon).", "Together these used 5.4 vCPU-hours."]}}